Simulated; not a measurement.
{"formula": "Ti2NbN3", "space_group": "Immm", "property": "optical response and colour of a metal", "method": {"name": "r²SCAN", "program": "dft", "known_error": "In our tests on 21 metals, its reflectance near 633 nm missed the measured one by 4 percentage points in the median, but by 19 to 28 in copper, TiN and AuAl₂, and in an earlier test by 38 in VN."}, "notes": ["The spectrum is that of independent particles, without local fields or spin–orbit coupling. The free electrons' damping isn't calculated, but taken as 0.1 eV. The transitions between bands are smeared by 0.1 eV, and their lifetimes, which would smooth peaks and dips, are left out.", "A reflectance is a flat surface's at normal incidence, and the colour is that of its mirror reflection in daylight. They and ε are means over polarisations. The film is free-standing and has that mean ε, and the sunlight is AM1.5G. The sphere is far smaller than the wavelength, and a value for a range is a mean over photon energy.", "The lowest plasmon is taken as the first energy at which ε₁ rises through zero with an ε₂ under 2, or under 5 if that zero is sharp. The strongest peak of energy loss can lie far higher."], "values": {"unscreened_plasma_energy_of_free_electrons_eV": 7.44, "least_unscreened_plasma_energy_over_polarisations_eV": 6.1, "polarisation_of_plasmon_and_onset": "along b", "lowest_plasmon_eV": 3.2, "interband_onset_eV": null, "width_of_clear_window_above_plasmon_eV": 0.0, "reflectance_percent": {"450 nm": 61, "550 nm": 82, "633 nm": 87, "650 nm": 88}, "permittivity_at_633_nm": {"ε1": -16, "ε2": 4.7}, "interband_ε2": {"0.5 eV": 129, "0.75 eV": 52, "1 eV": 21, "1.25 eV": 12, "1.5 eV": 8.1, "2 eV": 3.8, "3 eV": 2.3, "5 eV": 5.5}, "plasmonic_quality_−ε1/ε2_at_633_nm": 3.3, "colour_CIELAB": {"L*": 92, "a*": -2, "b*": 17, "C*": 17}, "sunlight_absorbed_by_an_opaque_piece_percent": 18, "daylight_through_a_10_nm_film_percent": 53, "width_of_hyperbolic_range_eV": 0.0, "absorption_of_a_small_sphere_in_water_um2_per_um3": {"400 to 700 nm": 46, "700 to 1350 nm": 1.4}, "mean_interband_ε2_from_800_to_2500_nm": 36}, "structure": {"cell": {"a": 3.028, "b": 4.295, "c": 9.146}, "sites": [["Ti", "4i", 0, 0, 0.3352], ["Nb", "2a", 0, 0, 0], ["N", "2d", 0.5, 0, 0.5], ["N", "4j", 0.5, 0, 0.1752]], "relaxed_in": "r²SCAN", "starting_structure": "a calculated one from the Alexandria database"}, "ground_state": {"method": "r²SCAN", "program": "dft", "energy_above_hull_meV_per_atom": 67, "magnetic_order": "none"}, "notes_on_the_results": {"notes": ["The free electrons' plasma energy is 7.44 eV (7.4 along a, 8.7 along b and 6.1 along c). The plasmon is given for light polarised along b, where the crystal conducts best. With the transitions between bands, the lowest plasmon lies at 3.20 eV, where that polarisation's ε₁ rises through zero and ε₂, with the free electrons' part, is 2.5. With such a loss a zero counts only if its width is under a fifth of its energy, and this one's width is 0.53 eV. By axis, the lowest plasmons are: 3.16 eV along a, 3.20 eV along b and 3.14 eV along c.", "Up to 8 eV, the mean ε₂ of the transitions between bands has a local peak of 9.8 at 7.0 eV. For light polarised along b, the ε₂ of the transitions between bands is already over 1 at 0.3 eV, the lowest energy that is looked at, so no onset is given. It is over 1 at the plasmon, so no clear window, in which it would stay under 1, opens there.", "At 633 nm, depending on the polarisation, it reflects 88% along a, 89% along b and 86% along c, a contrast of 3 points.", "Between 0.5 and 5 eV, a small sphere of it in water absorbs with its most prominent peak at 2.83 eV, where its cross-section for each volume is 107 μm² per μm³ and ε is −3.3 + 2.5i for the polarisation that absorbs most. The sphere's plasmon needs ε₁ near −3.5 and a small ε₂.", "From 7.25 eV to 7.51 eV, ε₁ is negative for one polarisation and positive for another, and that is the widest of several such stretches. But to count as hyperbolic it has to be larger in size than ε₂ in both, and no such range is 0.05 eV wide. Within that stretch it comes nearest at 7.48 eV, where ε is −0.18 + 7.8i along a, −0.07 + 7.7i along b and 0.16 + 8.2i along c."]}, "run_times": {"this_property": ["r²SCAN single point with independent-particle optics (6 atoms, 960 k-points, 480-point k-mesh for the optics, 64 bands, k·p interpolation between the k-points): 72 s on 4 vCPUs (Intel Xeon)."]}}